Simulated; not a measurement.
{"formula": "Hf2NiAu3", "space_group": "P4mm", "property": "optical response and colour of a metal", "method": {"name": "r²SCAN", "program": "dft", "known_error": "In our tests on 21 metals, its reflectance near 633 nm missed the measured one by 4 percentage points in the median, but by 19 to 28 in copper, TiN and AuAl₂, and in an earlier test by 38 in VN."}, "notes": ["The spectrum is that of independent particles, without local fields or spin–orbit coupling. The free electrons' damping isn't calculated, but taken as 0.1 eV. The transitions between bands are smeared by 0.1 eV, and their lifetimes, which would smooth peaks and dips, are left out.", "A reflectance is a flat surface's at normal incidence, and the colour is that of its mirror reflection in daylight. They and ε are means over polarisations. The film is free-standing and has that mean ε, and the sunlight is AM1.5G. The sphere is far smaller than the wavelength, and a value for a range is a mean over photon energy.", "r²SCAN puts the filled d bands of Au too high, so any transitions from them begin too low, in a true metal by some tenths of an eV.", "The lowest plasmon is taken as the first energy at which ε₁ rises through zero with an ε₂ under 2, or under 5 if that zero is sharp. The strongest peak of energy loss can lie far higher. Over 8 eV ε₁ often grazes zero, so the plasmon can be many eV wide, and another zero could have counted. Its energy hasn't been tested against measurement."], "values": {"unscreened_plasma_energy_of_free_electrons_eV": 3.47, "least_unscreened_plasma_energy_over_polarisations_eV": 1.24, "polarisation_of_plasmon_and_onset": "across c", "lowest_plasmon_eV": 11.76, "interband_onset_eV": null, "reflectance_percent": {"450 nm": 51, "550 nm": 47, "633 nm": 45, "650 nm": 44}, "permittivity_at_633_nm": {"ε1": 15, "ε2": 15}, "interband_ε2": {"0.5 eV": 12, "0.75 eV": 12, "1 eV": 16, "1.25 eV": 15, "1.5 eV": 14, "2 eV": 15, "3 eV": 20, "5 eV": 11}, "colour_CIELAB": {"L*": 74, "a*": -1, "b*": -4, "C*": 5}, "sunlight_absorbed_by_an_opaque_piece_percent": 52, "daylight_through_a_10_nm_film_percent": 22, "width_of_hyperbolic_range_eV": 0.29, "absorption_of_a_small_sphere_in_water_um2_per_um3": {"400 to 700 nm": 8.5, "700 to 1350 nm": 4.7}, "mean_interband_ε2_from_800_to_2500_nm": 14}, "structure": {"cell": {"a": 3.473, "c": 8.591}, "sites": [["Hf", "1a", 0, 0, 0], ["Hf", "1b", 0.5, 0.5, 0.4794], ["Ni", "1a", 0, 0, 0.3263], ["Au", "1a", 0, 0, 0.649], ["Au", "1b", 0.5, 0.5, 0.1672], ["Au", "1b", 0.5, 0.5, 0.8272]], "relaxed_in": "r²SCAN", "starting_structure": "a calculated one from the Open Quantum Materials Database"}, "ground_state": {"method": "r²SCAN", "program": "dft", "energy_above_hull_meV_per_atom": 0, "magnetic_order": "none"}, "notes_on_the_results": {"notes": ["The free electrons' plasma energy is 3.47 eV (4.2 across c and 1.2 along c). The plasmon is given for light polarised across c, where the crystal conducts best. That polarisation's ε₁ first rises through zero at 0.86 eV, but with an ε₂ of 12 that is too damped to count as a plasmon. The lowest zero that is sharp, or has little loss, is the plasmon at 11.76 eV.", "Up to 8 eV, the mean ε₂ of the transitions between bands has a local peak of 24 at 2.6 eV. For light polarised across c, the ε₂ of the transitions between bands is already over 1 at 0.3 eV, the lowest energy that is looked at, so no onset is given. A clear window, in which it stays under 1 just above the plasmon, is looked for only where the plasmon lies under 5 eV.", "At 633 nm, depending on the polarisation, it reflects 43% across c and 48% along c, a contrast of 5 points.", "Between 0.5 and 5 eV, a small sphere of it in water absorbs with its most prominent peak at 0.82 eV, where its cross-section for each volume is 5.2 μm² per μm³ and ε is −1.9 + 12i for the polarisation that absorbs most. By 5 eV that cross-section has risen further, to 46. The sphere's plasmon needs ε₁ near −3.5 and a small ε₂.", "From 0.39 eV to 0.68 eV the crystal is hyperbolic: ε₁ is negative for one polarisation and positive for another, and in both larger in size than ε₂. The loss matters least at 0.64 eV, where ε is −18 + 14i across c and 26 + 20i along c. Its lower end is set by the positive ε₁, and just beyond it ε is 26 + 26i along c. Its upper end is set by the negative ε₁, and just beyond it ε is −12 + 13i across c."]}, "run_times": {"this_property": ["r²SCAN single point with independent-particle optics (6 atoms, 588 k-points, 147-point k-mesh for the optics, 111 bands, k·p interpolation between the k-points): 56 s on 4 vCPUs (AMD EPYC)."]}}